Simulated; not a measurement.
{"formula": "CaLa2Ta2N6", "space_group": "I4/mmm", "property": "spin–orbit splittings at the band edges", "method": {"name": "r²SCAN with spin–orbit coupling", "program": "dft", "known_error": "In our tests on 11 semiconductors with no atom heavier than tellurium, r²SCAN's split-off energies were typically 5% under the measured ones (in Carrier and Wei, arXiv:cond-mat/0403409), while its gaps are usually too narrow, and its spin splittings have had only one test against measurement (Sakano et al., arXiv:1205.3005)."}, "notes": ["The bands, and so the gap, were made self-consistent with spin–orbit coupling, with no atom moved.", "The crystal has an inversion, which with time reversal keeps every level twofold, so no band's spins are split.", "Coordinates of k are in the reciprocal axes of the conventional cell."], "caution": "The crystal's structure or ground state is in some doubt; see the notes after the results.", "values": {"r²SCAN_gap_without_the_coupling_eV": 0.29, "r²SCAN_gap_with_the_coupling_eV": 0.29, "valence_top_at": "zone-boundary point k = (0.5, 0.5, 0)", "conduction_bottom_at": "Γ", "valence_spin_splitting_meV": 0, "valence_spin_splitting_coefficient_α_eV_Å": 0, "conduction_spin_splitting_meV": 0, "conduction_spin_splitting_coefficient_α_eV_Å": 0}, "structure": {"cell": {"a": 4.051, "c": 19.847}, "sites": [["Ca", "2a", 0, 0, 0], ["La", "4e", 0, 0, 0.1781], ["Ta", "4e", 0, 0, 0.4007], ["N", "4e", 0, 0, 0.3041], ["N", "8g", 0, 0.5, 0.0839]], "relaxed_in": "r²SCAN", "starting_structure": "a calculated one, made by putting other elements into a structure from the Materials Project or the Crystallography Open Database and relaxing it with the learned potential PET-OMat"}, "ground_state": {"method": "r²SCAN", "program": "dft", "energy_above_hull_meV_per_atom": 14, "magnetic_order": "none"}, "notes_on_the_results": {"notes": ["Without the coupling, neither edge is a threefold level that lies clear of the other bands, so no split-off energy is given.", "The remaining notes are on the crystal's structure and ground state.", "In r²SCAN, a gap as narrow as this crystal's is often half the real one, or less."]}, "run_times": {"this_property": ["r²SCAN+SOC single point with band energies (11 atoms, 100 k-points, with a search for the band edges over many further k-points): 11 s on 16 vCPUs (AMD EPYC)."]}}